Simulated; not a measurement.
{"material": "amorphous SiO₂/largely crystalline HfO₂ with an oxide layer of 50% La and 50% Mg", "family": "dipole layers between amorphous silica and largely crystalline hafnia", "design": {"dopant": "La", "codopant": "Mg", "share": 50}, "added_cations_1e14_per_cm2": {"La": 3.63, "Mg": 3.63}, "method": "Learned potentials made this structure. NEP89 quenched the two films, and PET-MAD relaxed them, and then, with every mass set to 25 u, melted the middle of the stack at 5000 K, held it at 3200 K for 4.5 ps, cooled it to 1400 K in 9 ps and then to 100 K, and relaxed it. r²SCAN at 500 eV (PAW, Γ point, dipole correction) then relaxed it for up to 12 steps, towards 0.12 eV/Å. Atoms tagged 0 stayed where the potentials put them, and those tagged 2 moved as one body. The undoped stacks' and crystalline oxides' values were calculated beforehand in the DFT code, with the same PAW files. A threshold shift is the vacuum step of a blank, which is the same stack with a layer of HfO₂, less this stack's.", "check_against_measurements": "This method missed its check: for six elements, differences between mean shifts were 0.32 V off, where 0.25 was allowed and predicting no change gives 0.44. That supports a large change's direction, and not its size. The other quantities are unchecked.", "limits": "There is no silicon channel, gate metal or fixed charge, and the layer was put at the interface by hand. The potentials have no explicit long-range electrostatics. PET-MAD's energies favour large dipoles more than r²SCAN's do, so it probably exaggerates differences between layers. The slab's free faces can set its gap. The melt's height is fixed by an assumed volume for each oxide, which the added thickness mostly repeats.", "note": "This is one small glass. Its step scatters from glass to glass by 0.6 to 1.2 V, depending on the layer, so only the mean of many is a prediction. A state's shares are as the DFT code divides it among the atoms, and another division would give other shares.", "zero_of_the_shifts": "The blank only adds HfO₂ to HfO₂, which should shift nothing, yet its vacuum step lies 0.26 ± 0.05 V from that of the stack with no layer, for an unknown cause. So the zero of these shifts is unsure by about that much, and those from the blank were mostly more negative than the measured ones.", "threshold_shift_of_all_cells_V": {"mean": -0.512, "standard_error": 0.077, "cells": 128, "mean_from_the_stack_with_no_layer": -0.247}, "r2SCAN": {"vacuum_step_hafnia_less_silica_eV": -1.738, "slab_gap_eV": 4.118, "highest_filled_state_shares": {"Si": 0.04, "O": 0.95, "Hf": 0.0, "La": 0.0, "Mg": 0.01}, "lowest_empty_state_shares": {"Si": 0.0, "O": 0.4, "Hf": 0.59, "La": 0.01, "Mg": 0.0}, "threshold_shift_V": -0.283, "largest_force_left_eV_per_angstrom": 0.092, "dopants": {"La": {"effective_coordination_number": 5.45, "oxygen_bond_angstrom": 2.454, "share_of_its_oxygens_on_Si": 0.38, "share_of_its_oxygens_on_Hf": 0.81}, "Mg": {"effective_coordination_number": 3.75, "oxygen_bond_angstrom": 1.976, "share_of_its_oxygens_on_Si": 0.86, "share_of_its_oxygens_on_Hf": 0.29}}, "Si_O_Si_bridges": 41, "oxygens_on_one_Si": 14, "O_O_bonds": 0}, "structure_from_the_learned_potentials": {"cell_angstrom": [10.5, 10.5, 29.0], "elements": "Si O O Si O O Si O O O O O O O O O O O Si Si O Si O O O O Si Si O O Si O O Si Si O Si O Si Si O O O O Si Si O O O O O O O Si Si O O O Si Si Si O O Si O O O Si O O O Si O Hf Hf O Hf O O O Hf O O Hf O O O O O O Hf Hf Hf O O O O Hf O Hf Hf O O Hf Hf O O Hf O Hf Hf O Hf O Hf O Hf O O O O O Hf O O Hf O O O Hf O O O O O O O O O O O Hf O Hf La O O O Mg O O La Mg La O O O Mg O O Mg La", "tags": "110110010111001001101111011001000100010100000111100100100011011010001010111222122112212221121211222211121221122221121111221122121121211221221112111111111111111111", "positions_angstrom": [[3.88, 9.853, 11.607], [3.566, 6.863, 9.742], [6.627, 9.704, 5.5], [9.469, 2.131, 11.902], [7.436, 6.578, 12.156], [6.718, 4.893, 7.694], [4.509, 2.993, 8.407], [5.885, 2.92, 9.258], [7.6, 8.615, 7.792], [0.717, 8.439, 14.081], [5.133, 5.82, 11.514], [7.466, 9.417, 10.448], [5.556, 5.339, 5.356], [1.045, 4.351, 6.017], [4.062, 9.839, 9.997], [8.348, 3.036, 8.357], [1.243, 9.675, 5.631], [7.394, 4.721, 10.31], [1.022, 6.252, 11.256], [0.204, 8.68, 6.407], [4.344, 8.244, 11.997], [7.982, 9.88, 11.902], [1.497, 0.686, 15.913], [1.098, 7.616, 10.345], [4.457, 6.346, 7.476], [8.222, 1.008, 11.856], [3.838, 6.783, 11.312], [7.862, 9.688, 6.577], [9.864, 2.401, 6.32], [0.862, 4.952, 10.282], [4.021, 10.445, 8.516], [7.293, 3.114, 5.909], [2.915, 6.08, 5.383], [0.933, 3.345, 9.993], [3.371, 5.82, 8.539], [4.822, 3.277, 6.827], [7.117, 3.914, 8.937], [10.37, 9.931, 10.422], [1.555, 5.878, 6.273], [6.643, 6.044, 10.887], [3.652, 4.265, 8.956], [3.831, 10.454, 5.396], [1.917, 5.953, 7.854], [3.85, 1.557, 8.606], [6.113, 4.17, 6.355], [9.589, 8.275, 14.06], [6.551, 7.121, 9.685], [10.425, 6.315, 12.374], [4.732, 0.572, 12.257], [1.891, 1.73, 6.249], [5.171, 9.845, 7.535], [2.727, 3.268, 15.267], [8.015, 0.734, 7.065], [0.844, 2.901, 6.753], [7.49, 6.444, 15.485], [9.223, 9.119, 5.899], [2.683, 10.059, 7.681], [0.941, 3.118, 8.367], [0.019, 8.591, 9.586], [7.689, 8.227, 9.344], [2.395, 0.167, 6.194], [2.524, 6.187, 12.003], [9.221, 9.033, 12.631], [8.362, 2.306, 6.886], [2.108, 2.751, 10.943], [4.749, 7.971, 5.477], [0.517, 7.113, 6.016], [4.431, 6.442, 5.862], [9.164, 7.642, 9.601], [0.293, 8.938, 8.014], [0.083, 1.413, 12.909], [5.069, 9.499, 5.936], [4.9, 2.534, 17.523], [6.057, 2.404, 19.124], [8.836, 7.596, 18.353], [3.684, 9.124, 21.824], [4.801, 7.375, 22.113], [6.166, 0.372, 23.585], [2.83, 9.545, 18.901], [3.682, 5.629, 21.825], [4.799, 0.374, 22.11], [4.941, 3.906, 20.011], [4.757, 5.945, 17.748], [7.465, 9.118, 23.214], [3.684, 2.126, 21.823], [5.399, 0.242, 15.361], [8.934, 5.621, 21.825], [6.21, 2.118, 21.627], [8.609, 0.368, 23.636], [7.809, 1.385, 14.773], [0.956, 9.305, 15.94], [2.216, 9.122, 23.218], [0.696, 5.541, 19.267], [3.36, 3.876, 23.637], [10.418, 3.847, 20.063], [4.817, 7.475, 19.948], [8.609, 3.867, 23.634], [4.799, 3.877, 22.111], [8.614, 7.37, 23.642], [7.461, 2.118, 23.211], [6.102, 1.097, 13.769], [6.086, 6.645, 14.734], [10.056, 3.494, 15.762], [2.213, 2.124, 23.213], [3.693, 7.674, 18.038], [0.917, 3.875, 23.587], [8.936, 9.118, 21.824], [1.093, 8.962, 19.524], [7.97, 9.473, 18.663], [10.053, 7.37, 22.116], [10.049, 3.87, 22.111], [0.964, 9.113, 21.633], [7.464, 5.619, 23.214], [7.519, 2.012, 17.725], [6.227, 9.062, 19.519], [3.365, 7.377, 23.644], [0.724, 2.037, 19.511], [10.109, 2.37, 17.939], [2.442, 10.21, 12.209], [8.931, 3.398, 12.785], [6.212, 9.116, 21.63], [6.172, 7.37, 23.587], [1.31, 2.936, 16.629], [1.59, 4.507, 17.842], [6.167, 3.873, 23.585], [2.213, 5.625, 23.217], [5.453, 0.491, 19.726], [0.96, 2.118, 21.629], [7.294, 7.139, 19.511], [8.656, 3.726, 17.393], [6.212, 5.62, 21.629], [5.079, 2.791, 13.907], [0.962, 5.618, 21.631], [0.08, 8.767, 17.725], [2.212, 1.892, 18.278], [3.36, 0.376, 23.635], [8.933, 2.117, 21.821], [10.182, 7.391, 19.974], [0.922, 7.369, 23.592], [0.918, 0.374, 23.586], [2.71, 8.484, 16.435], [5.877, 5.634, 19.436], [5.261, 9.021, 17.756], [10.05, 0.369, 22.111], [7.492, 10.342, 16.493], [2.08, 7.066, 19.114], [7.733, 7.5, 16.681], [7.221, 4.248, 18.838], [6.103, 7.741, 13.132], [7.563, 4.874, 15.97], [9.325, 9.297, 15.323], [2.79, 2.106, 12.938], [9.403, 2.355, 14.402], [4.856, 4.117, 15.812], [6.818, 9.612, 13.018], [9.547, 5.628, 18.055], [0.043, 0.232, 19.963], [8.881, 5.385, 12.789], [8.776, 6.854, 14.411], [10.039, 2.62, 10.494], [0.56, 9.947, 12.203], [3.759, 0.441, 17.186]]}, "structure_after_r2SCAN": {"cell_angstrom": [10.5, 10.5, 29.0], "elements": "Si O O Si O O Si O O O O O O O O O O O Si Si O Si O O O O Si Si O O Si O O Si Si O Si O Si Si O O O O Si Si O O O O O O O Si Si O O O Si Si Si O O Si O O O Si O O O Si O Hf Hf O Hf O O O Hf O O Hf O O O O O O Hf Hf Hf O O O O Hf O Hf Hf O O Hf Hf O O Hf O Hf Hf O Hf O Hf O Hf O O O O O Hf O O Hf O O O Hf O O O O O O O O O O O Hf O Hf La O O O Mg O O La Mg La O O O Mg O O Mg La", "tags": "110110010111001001101111011001000100010100000111100100100011011010001010111222122112212221121211222211121221122221121111221122121121211221221112111111111111111111", "positions_angstrom": [[3.888, 9.823, 11.589], [3.552, 6.866, 9.74], [6.627, 9.704, 5.5], [9.47, 2.098, 11.865], [7.408, 6.575, 12.146], [6.718, 4.893, 7.694], [4.509, 2.993, 8.407], [5.881, 2.929, 9.264], [7.6, 8.615, 7.792], [0.73, 8.42, 14.03], [5.112, 5.778, 11.486], [7.451, 9.39, 10.435], [5.556, 5.339, 5.356], [1.045, 4.351, 6.017], [4.062, 9.806, 9.982], [8.348, 3.036, 8.357], [1.243, 9.675, 5.631], [7.397, 4.716, 10.312], [1.016, 6.221, 11.258], [0.204, 8.68, 6.407], [4.346, 8.22, 11.988], [7.987, 9.846, 11.883], [1.539, 0.668, 15.871], [1.074, 7.585, 10.352], [4.457, 6.346, 7.476], [8.229, 0.973, 11.822], [3.831, 6.765, 11.303], [7.862, 9.688, 6.577], [9.864, 2.401, 6.32], [0.873, 4.927, 10.28], [4.021, 10.445, 8.516], [7.293, 3.114, 5.909], [2.915, 6.08, 5.383], [0.936, 3.324, 9.984], [3.371, 5.82, 8.539], [4.822, 3.277, 6.827], [7.117, 3.914, 8.937], [10.356, 9.902, 10.413], [1.555, 5.878, 6.273], [6.625, 6.031, 10.874], [3.652, 4.265, 8.956], [3.831, 10.454, 5.396], [1.917, 5.953, 7.854], [3.85, 1.557, 8.606], [6.113, 4.17, 6.355], [9.6, 8.255, 14.033], [6.535, 7.104, 9.673], [10.429, 6.247, 12.388], [4.754, 0.531, 12.228], [1.891, 1.73, 6.249], [5.171, 9.845, 7.535], [2.748, 3.255, 15.184], [8.015, 0.734, 7.065], [0.844, 2.901, 6.753], [7.502, 6.422, 15.446], [9.223, 9.119, 5.899], [2.683, 10.059, 7.681], [0.941, 3.118, 8.367], [0.007, 8.565, 9.578], [7.68, 8.205, 9.335], [2.395, 0.167, 6.194], [2.519, 6.181, 12.007], [9.226, 9.004, 12.607], [8.362, 2.306, 6.886], [2.121, 2.726, 10.908], [4.749, 7.971, 5.477], [0.517, 7.113, 6.016], [4.431, 6.442, 5.862], [9.154, 7.614, 9.587], [0.293, 8.938, 8.014], [0.087, 1.39, 12.875], [5.069, 9.499, 5.936], [4.97, 2.564, 17.434], [6.105, 2.431, 19.038], [8.875, 7.607, 18.287], [3.739, 9.131, 21.752], [4.856, 7.382, 22.04], [6.221, 0.38, 23.513], [2.872, 9.55, 18.832], [3.737, 5.636, 21.752], [4.854, 0.381, 22.038], [4.986, 3.927, 19.941], [4.812, 5.961, 17.664], [7.52, 9.125, 23.141], [3.739, 2.134, 21.75], [5.414, 0.266, 15.283], [8.989, 5.628, 21.752], [6.265, 2.126, 21.554], [8.664, 0.375, 23.563], [7.827, 1.409, 14.729], [0.999, 9.291, 15.88], [2.271, 9.13, 23.145], [0.741, 5.55, 19.193], [3.415, 3.883, 23.564], [10.461, 3.858, 19.985], [4.858, 7.488, 19.874], [8.664, 3.874, 23.562], [4.854, 3.884, 22.038], [8.668, 7.377, 23.569], [7.516, 2.125, 23.139], [6.141, 1.109, 13.705], [6.085, 6.592, 14.705], [10.106, 3.515, 15.698], [2.268, 2.132, 23.14], [3.738, 7.684, 17.968], [0.972, 3.882, 23.514], [8.99, 9.125, 21.751], [1.138, 8.966, 19.456], [8.013, 9.48, 18.596], [10.108, 7.377, 22.044], [10.104, 3.877, 22.039], [1.019, 9.12, 21.561], [7.519, 5.626, 23.141], [7.586, 2.018, 17.688], [6.272, 9.076, 19.444], [3.42, 7.384, 23.571], [0.756, 2.038, 19.437], [10.158, 2.373, 17.86], [2.451, 10.172, 12.194], [8.915, 3.365, 12.734], [6.267, 9.123, 21.557], [6.227, 7.377, 23.514], [1.349, 2.957, 16.57], [1.632, 4.534, 17.759], [6.222, 3.88, 23.512], [2.268, 5.632, 23.144], [5.505, 0.511, 19.636], [1.015, 2.125, 21.556], [7.341, 7.153, 19.45], [8.706, 3.745, 17.346], [6.266, 5.627, 21.556], [5.116, 2.802, 13.808], [1.016, 5.626, 21.558], [0.127, 8.777, 17.66], [2.253, 1.928, 18.222], [3.414, 0.383, 23.563], [8.988, 2.124, 21.748], [10.223, 7.398, 19.902], [0.977, 7.376, 23.519], [0.973, 0.382, 23.514], [2.748, 8.468, 16.364], [5.921, 5.648, 19.363], [5.311, 9.035, 17.683], [10.104, 0.376, 22.039], [7.503, 10.364, 16.439], [2.122, 7.076, 19.042], [7.735, 7.472, 16.642], [7.268, 4.274, 18.768], [6.093, 7.738, 13.139], [7.604, 4.852, 15.903], [9.345, 9.28, 15.292], [2.82, 2.084, 12.901], [9.435, 2.354, 14.358], [4.878, 4.174, 15.699], [6.834, 9.585, 13.014], [9.598, 5.644, 17.982], [0.09, 0.234, 19.89], [8.851, 5.348, 12.748], [8.77, 6.846, 14.375], [10.047, 2.59, 10.466], [0.569, 9.916, 12.184], [3.802, 0.462, 17.128]]}, "run_times": ["melt and quench of 2 cells with the learned potential PET-MAD, 64 runs (162 atoms): 2,331 to 4,431 s each on 4 vCPUs (AMD EPYC, Intel Xeon).", "r²SCAN relaxation, 128 runs (162 atoms): 132 to 919 s each on 16 vCPUs (AMD EPYC, Intel Xeon).", "HSE06 single point, 4 runs (162 atoms): 407 to 680 s each on 16 vCPUs (AMD EPYC, Intel Xeon)."]}